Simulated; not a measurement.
{"formula": "C6H4Cl2CuN2", "space_group": "P2_1/c", "property": "band gap", "method": {"name": "HSE06, without phonons or spin–orbit coupling", "program": "dft", "known_error": "In our tests on 44 magnetic insulators of 3d metals, HSE06 missed the measured gap, mostly an edge of absorption, by 0.7 eV on average, and was usually too wide."}, "notes": ["Whether the gap is direct is judged in the zone of the magnetic cell, which is twice as large as the crystal's primitive cell and folds its bands.", "Excitations within a partly filled d shell can absorb light far below this gap.", "The remaining notes are on the crystal's structure and ground state.", "r²SCAN binds monovalent Cu in halides too weakly against divalent Cu and the metal, by 0.3 to 0.5 eV for each Cu atom in our tests against measurement. So it makes the real CuCl, CuBr and CuI unstable, and halides with less Cu too stable.", "r²SCAN+rVV10 can choose the wrong magnetic order, or give one to a crystal that really has none."], "structure": {"cell": {"a": 3.703, "b": 13.764, "c": 15.523, "beta": 97.34}, "sites": [["Cu", "4e", 0.1583, 0.1161, 0.4959], ["C", "4e", 0.0341, 0.5233, 0.626], ["C", "4e", 0.0514, 0.1211, 0.8546], ["C", "4e", 0.0654, 0.192, 0.9195], ["C", "4e", 0.1139, 0.1475, 0.7708], ["C", "4e", 0.1835, 0.2559, 0.2545], ["C", "4e", 0.1834, 0.1892, 0.3211], ["N", "4e", 0.1111, 0.0561, 0.112], ["N", "4e", 0.1272, 0.2151, 0.4018], ["H", "4e", 0.0266, 0.1739, 0.9856], ["H", "4e", 0.1045, 0.0938, 0.7195], ["H", "4e", 0.2324, 0.2317, 0.1907], ["H", "4e", 0.2288, 0.1127, 0.3108], ["Cl", "4e", 0.2348, 0.5139, 0.0906], ["Cl", "4e", 0.3653, 0.6952, 0.93]], "relaxed_in": "r²SCAN+rVV10", "starting_structure": "a measured one from the Crystallography Open Database"}, "values": {"band_gap_eV": 3.1, "gap_type": "direct", "least_direct_gap_eV": 3.1, "sizes_of_the_largest_moments_within_atomic_spheres_μB": {"Cu": 0.68, "Cl": 0.12}}, "ground_state": {"method": "r²SCAN+rVV10", "program": "dft", "energy_above_hull_meV_per_atom": 283, "band_gap_eV": 1.23, "magnetic_order": "antiferromagnetic"}, "run_times": {"this_property": ["HSE06 single point with band energies (120 atoms, 4 k-points, bands at 3 k-points, spin-polarised): 2.5 min on 32 vCPUs (AMD EPYC)."]}}